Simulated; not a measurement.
{"formula": "PaO2", "space_group": "Fm-3m", "property": "phonon-limited electrical resistivity", "method": {"name": "Harmonic phonons and their coupling to the electrons by linear response in PBEsol, with spin–orbit coupling, and then the Boltzmann equation, whose result our own script scales to the converged plasma energy", "program": "dft", "known_error": "In our tests on 16 heavy metals it gave 0.6 to 1.3 times the measured resistivities, and typically 0.85 times, but no crystal in those tests has f electrons among its bands."}, "notes": ["The mesh of phonons stands for a supercell 15 Å wide. The electrons' smearing of 0.4 eV, with which the phonons were calculated, can hide a weak charge-density wave. For the sums over the Fermi surface, the phonons and their coupling were interpolated onto a much denser mesh.", "The wire is a square one along an edge of the cubic cell, whose walls scatter every electron diffusely. Wires in other directions may differ: in our two tests on cubic metals, they gave up to 7% more in NiAl, and about twice as much in ReO₃.", "The mean free path isn't scaled to the converged plasma energy, and its convergence with the mesh for the Fermi surface wasn't checked. With an eighth of the points on the mesh for the Fermi surface, the resistivity comes out within 1%, and the wire's differs by under 1%. The full mesh's density of states is within 3% of the converged one. The phonons' own mesh wasn't refined.", "In our tests on 19 superconductors, which were without spin–orbit coupling, λ in PBEsol missed the value inferred from experiment by a factor of 1.4 on average.", "It's in PBEsol since we don't run r²SCAN's linear response with spin–orbit coupling.", "The remaining notes are on the crystal's structure and ground state.", "Few compounds of Pa have been made, so a missing competing phase is likelier than usual."], "caution": "Some of these results are doubtful; see the notes after them.", "values": {"resistivity_300K_microohm_cm": 48, "resistivity_rise_300K_percent_per_K": 0.45, "resistivity_77K_microohm_cm": 3.2, "resistivity_of_8nm_wire_along_best_of_three_axes_300K_microohm_cm": 72, "current_weighted_mean_free_path_300K_nm": 3.4, "drude_lifetime_300K_fs": 13, "electronic_thermal_conductivity_by_wiedemann_franz_300K_W_per_m_K": 15, "plasma_energy_eV": 2.8, "root_mean_square_fermi_speed_1e6_m_per_s": 0.19, "states_of_both_spins_at_fermi_level_per_eV_per_atom": 1.1, "electron_phonon_coupling_lambda": 0.35, "transport_electron_phonon_coupling": 0.41, "phonon_energy_below_which_half_of_the_transport_coupling_lies_meV": 42, "phonon_energy_below_which_half_of_the_resistivity_at_77K_lies_meV": 18}, "structure": {"cell": {"a": 5.437}, "sites": [["Pa", "4a", 0, 0, 0], ["O", "8c", 0.25, 0.25, 0.25]], "relaxed_in": "r²SCAN", "starting_structure": "a measured one from the Crystallography Open Database"}, "ground_state": {"method": "r²SCAN", "program": "dft", "energy_above_hull_meV_per_atom": 0, "magnetic_order": "none"}, "notes_on_the_results": {"notes": ["The values aren't for the structure given, but for the one to which it relaxes again in PBEsol without spin–orbit coupling, where its volume is 2.5% smaller.", "The density of states is averaged over much less than 0.1 eV, and a mean over that range differs from it.", "In μΩ cm, the resistivity is 1207 times the transport coupling, λ_tr, over the square of the plasma energy in eV, times 0.83 for how fully 300 K excites the phonons, and times 0.91 for the rest: the current favours the states that scatter least, and the bands change within kT of the Fermi level. The rise with temperature and the value at 77 K are by Ziman's formula, which at 77 K lay 10 to 80% above the full Boltzmann equation in our tests.", "The Fermi level lies on a narrow peak, where the density of states is 29% above its mean over about 0.2 eV either way. The smeared phonons don't feel that peak, and scattering would wash it out, so λ may be too high. PBEsol treats the f electrons of Pa as ordinary band electrons, which is wrong where they are nearly localised. Their repulsion, which is left out, makes them heavier and scatters the carriers, so the real resistivity may be several times higher.", "The remaining notes are on the crystal's structure and ground state.", "r²SCAN puts the filled 5f levels of protactinium too high and the empty ones too low, which can close a gap. Such salts are usually insulators, so the real crystal may well have a gap.", "Spin–orbit coupling takes the ground state's density of states at the Fermi level from 0.65 to 0.87 per eV per atom. So large a change may come from a sharp peak, and is then unreliable."]}, "run_times": {"this_property": ["PBEsol single point (3 atoms, 6×6×6 k-mesh): 4 s on 4 vCPUs (AMD EPYC).", "PBEsol relaxation, 2 runs (3 atoms): 5 s (1,024 k-points, 5 steps) and 14 s (17×17×17 k-mesh, 4 steps) on 4 vCPUs.", "PBEsol+SOC DFPT electron–phonon coupling with its ground state, Boltzmann resistivity and Eliashberg equations (3 atoms, 12×12×12 k-mesh, 4×4×4 q-mesh, 26×26×26 fine k- and q-mesh): 10 min on 60 vCPUs (Intel Xeon).", "Together these used 10 vCPU-hours."]}}